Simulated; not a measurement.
{"formula": "PaOICl", "space_group": "R3m", "property": "relaxed structure and formation energy", "method": {"name": "r²SCAN+rVV10", "program": "dft", "known_error": "On compounds of Pa to Cm in our tests, with or without rVV10, it missed over 50 measured formation enthalpies by 0.07 to 0.08 eV per atom and 147 volumes by 2.2% on average. Its competing phases and elements may have used any of our builds. Put on one zero, their energies agreed within 0.13 meV per atom in nine of ten, but about one magnetic run in fifty ended in another state."}, "notes": ["A learned potential took the relaxation's first steps, and DFT finished it. No distortion of lower symmetry was looked for, except any that an order of spins or orbitals brings, so the crystal may be unstable against one.", "The values with spin–orbit coupling rest on a further run, with no atom moved and the spins started along c. All the others leave it out. With Pa to Cm we haven't tested the coupling's effect on the formation energy against measurement, and it can differ much between functionals and between programs.", "The hull is built from a list of measured and predicted phases of these elements, in the same method. Most of those were relaxed by a learned potential and then loosely by DFT, which in a few left the potential's cell as it was.", "In our tests the cohesive energies of Th to Cm missed by up to 1 eV per atom.", "Our list of phases has no other structure of this formula, so none was compared.", "Few compounds of Pa have been made, so a missing competing phase is likelier than usual.", "A partly filled 5f shell has several states in r²SCAN, and a calculation can end in one that is up to 0.1 eV per atom above the lowest, with another gap and another ranking of the magnetic orders.", "The moments on protactinium are the spins alone, without the orbital moment, which opposes the spin and is usually as large or larger. The real moments on protactinium, and their order, may be quite different, or they may vanish.", "Protactinium has no stable isotope, so this crystal is radioactive.", "r²SCAN+rVV10 can give a metal moments that are too large, or that the real one lacks, and can choose the wrong order."], "caution": "Some of these results are doubtful; see the notes after them.", "values": {"formation_energy_eV_per_atom": -2.543, "energy_above_hull_meV_per_atom": 18, "cohesive_energy_eV_per_atom": 5.66, "band_gap_eV": 0.0, "states_at_fermi_level_per_eV_per_atom": 0.05, "unenhanced_sommerfeld_coefficient_mJ_per_K2_per_mol_of_atoms": 0.12, "density_g_per_cm3": 7.01, "volume_Å3_per_atom": 24.25, "magnetic_order": "ferromagnetic", "kind_of_order_is_decided_in_this_method": false, "net_moment_μB_per_formula_unit": 1.0, "formation_energy_with_spin_orbit_eV_per_atom": -2.547, "band_gap_with_spin_orbit_eV": 0.0, "states_at_fermi_level_with_spin_orbit_per_eV_per_atom": 0.1, "dimensions_of_bonding": 2, "is_polar": true, "nearest_neighbours_Å": {"Pa–O": 2.23, "O–Cl": 2.97, "Pa–I": 3.26}, "neighbours": {"Pa": "3 O at 2.23 Å, 3 Cl at 2.97 Å and 3 I at 3.26 Å", "O": "3 Pa at 2.23 Å", "I": "3 Pa at 3.26 Å", "Cl": "3 O at 2.97 Å and 3 Pa at 2.97 Å"}, "shortest_distances_of_other_pairs_Å": {"Pa–Pa": 3.86}, "lowest_mixture_of_other_formulas": [{"formula": "PaOCl2", "space_group": "Pbam", "share_of_atoms": 0.5, "formation_energy_eV_per_atom": -2.901, "structure_is_from": "the Materials Project"}, {"formula": "PaOI2", "space_group": "R3m", "share_of_atoms": 0.5, "formation_energy_eV_per_atom": -2.22, "structure_is_from": "Alexandria"}], "energy_above_that_mixture_meV_per_atom": 18}, "structure": {"cell": {"a": 3.856, "c": 22.604}, "sites": [["Pa", "3a", 0, 0, 0], ["O", "3a", 0, 0, 0.3336], ["I", "3a", 0, 0, 0.5615], ["Cl", "3a", 0, 0, 0.7536]], "relaxed_in": "r²SCAN+rVV10", "before_relaxation": {"source": "a calculated one from the Alexandria database", "space_group": "R3m", "cell": {"a": 3.885, "c": 24.811}, "sites": [["Pa", "3a", 0, 0, 0], ["O", "3a", 0, 0, 0.3334], ["I", "3a", 0, 0, 0.5706], ["Cl", "3a", 0, 0, 0.7457]]}}, "notes_on_the_results": {"notes": ["The states at the Fermi level are averaged over about 0.1 eV. Its bands overlap so little that this average may be what gives it most of them, so they and the Sommerfeld coefficient are only rough.", "Through its 3 O, 3 I and 3 Cl, Pa shares faces with 6 Pa.", "The strongest bonds, judged by their lengths, form layers, and the shortest contact between those is I–Cl at 3.89 Å.", "The formation energy is relative to tetragonal Pa, O₂ molecules, solid I₂ and Cl₂ molecules.", "The magnetic order is undecided, since the lowest states are too close to rank with confidence.", "Any gap is under 0.05 eV, as the valence and conduction bands touch or nearly do. They are at most 0.01 eV apart. r²SCAN puts the filled 5f levels of protactinium too high and the empty ones too low, which can close a gap, and then makes its magnetic order unreliable. Such salts are usually insulators, so the real crystal may well have a gap.", "With spin–orbit coupling it has no gap, as the valence and conduction bands, of both spins together, overlap by at least 0.08 eV. Without it there is none, as they touch."]}, "run_times": {"relaxation_and_ground_state": ["The learned potential PET-MAD, first guess at the structure, which DFT may not use (4 atoms): 9 s on 4 vCPUs (AMD EPYC).", "r²SCAN+rVV10 single point, 9 runs: from 10 s (4 atoms, 242 k-points, light settings) to 23 s (4 atoms, 400 k-points, spin-polarised) on 4 vCPUs (Intel Xeon), summing to 2.6 min.", "r²SCAN+rVV10 single point, 6 runs (spin-polarised, light settings): from 5 s (8 atoms, 128 k-points) to 16 s (8 atoms, 196 k-points) on 16 vCPUs, summing to 59 s.", "r²SCAN+rVV10 relaxation (4 atoms, 242 k-points, spin-polarised, 7 steps): 41 s on 4 vCPUs (Intel Xeon).", "r²SCAN+rVV10 relaxation, 2 runs (spin-polarised): 10 s (4 atoms, 400 k-points, 2 steps) and 19 s (8 atoms, 200 k-points, 3 steps) on 16 vCPUs (Intel Xeon).", "r²SCAN+rVV10 single point with band energies, 2 runs (4 atoms, 400 k-points, spin-polarised): 7 s (bands at 155 k-points) and 12 s (bands at 838 k-points) on 16 vCPUs (AMD EPYC).", "r²SCAN+rVV10 single point with band energies, 4 runs (4 atoms, 400 k-points, spin-polarised): from 18 s (bands at 15 k-points) to 29 s (bands at 48 k-points) on 4 vCPUs (Intel Xeon), summing to 92 s.", "r²SCAN+rVV10 single point with density of states (4 atoms, 1,350 k-points, spin-polarised): 30 s on 16 vCPUs (AMD EPYC).", "r²SCAN+rVV10+SOC single point with density of states (4 atoms, 1,350 k-points): 64 s on 16 vCPUs (Intel Xeon).", "r²SCAN+rVV10+SOC single point with band energies (4 atoms, 1,350 k-points, bands at 16 k-points): 26 s on 16 vCPUs (AMD EPYC).", "Together these used 81 vCPU-minutes."]}}